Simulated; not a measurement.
{"formula": "CsBi3Se5", "space_group": "Pnma", "property": "relaxed structure and formation energy", "method": {"name": "r²SCAN+rVV10", "program": "dft", "known_error": "On compounds with a large volume per atom in our tests, it missed measured formation enthalpies by 0.06 eV per atom and volumes by 1.7% on average. Its competing phases and elements may have used any of our builds. Put on one zero, their energies agreed within 0.13 meV per atom in nine of ten, but about one magnetic run in fifty ended in another state."}, "notes": ["A learned potential took the relaxation's first steps, and DFT finished it. No distortion of lower symmetry was looked for, except any that an order of spins or orbitals brings, so the crystal may be unstable against one.", "The values with spin–orbit coupling rest on a further run, with no atom moved. All the others leave it out. In our tests on four compounds of Pb, formation energies lay 0.12 eV per atom below measured enthalpies on average without the coupling, and 0.03 below with it.", "The hull is built from a list of measured and predicted phases of these elements, in the same method. Most of those were relaxed by a learned potential and then loosely by DFT, which in a few left the potential's cell as it was.", "Without spin–orbit coupling, which lowers free atoms of Tl, Pb, Bi and Po, the cohesive energy is too high.", "A label such as Bi1 counts that element's sites, in the structure's order.", "The formation energy is relative to bcc Cs, rhombohedral Bi and trigonal Se.", "Our list of phases has no other structure of this formula, so none was compared.", "Without spin–orbit coupling, the gap in r²SCAN+rVV10 of a compound of Pb, Bi or Po can be far wider than the real one, as it is in PbTe and Bi₂Te₃.", "With spin–orbit coupling a gap in r²SCAN+rVV10 is usually too narrow, so it needn't be nearer the real one than the gap without."], "caution": "Some of these results are doubtful; see the notes after them.", "values": {"formation_energy_eV_per_atom": -0.682, "energy_above_hull_meV_per_atom": 0, "cohesive_energy_eV_per_atom": 3.12, "band_gap_eV": 1.25, "gap_is_direct": false, "least_direct_gap_eV": 1.38, "density_g_per_cm3": 6.59, "volume_Å3_per_atom": 32.32, "magnetic_order": "none", "formation_energy_with_spin_orbit_eV_per_atom": -0.591, "band_gap_with_spin_orbit_eV": 0.7, "least_direct_gap_with_spin_orbit_eV": 0.8, "dimensions_of_bonding": 3, "is_polar": false, "nearest_neighbours_Å": {"Bi–Se": 2.78, "Cs–Se": 3.59}, "neighbours": {"Cs": "8 Se at 3.59 to 3.82 Å", "Bi1 and Bi3": "6 Se at 2.78 to 3.13 Å [BiSe₆ octahedron, uneven bonds, angles 84 to 94°]", "Bi2": "6 Se at 2.78 to 3.22 Å [BiSe₆ octahedron, uneven bonds, angles 80 to 96°]", "Se1": "4 Bi (1 at 2.88, 2 at 2.94 and 1 at 3.05 Å) and 1 Cs at 3.59 Å", "Se2 and Se4": "3 Bi at 2.78 to 2.96 Å and 2 Cs at 3.66 to 3.82 Å", "Se3": "2 Bi at 2.78 Å (96° apart) and 3 Cs (1 at 3.62 and 2 at 3.82 Å)", "Se5": "6 Bi at 2.96 to 3.22 Å"}, "lowest_mixture_of_other_formulas": [{"formula": "Cs2Bi8Se13", "space_group": "P2_1/m", "share_of_atoms": 0.511, "formation_energy_eV_per_atom": -0.627, "structure_is_from": "the Materials Project"}, {"formula": "Cs3Bi7Se12", "space_group": "Cm", "share_of_atoms": 0.489, "formation_energy_eV_per_atom": -0.725, "structure_is_from": "the Materials Project"}], "energy_above_that_mixture_meV_per_atom": -7}, "measured": ["Measured at an unlisted temperature: a = 22.740 Å, b = 4.171 Å and c = 12.472 Å (Kim et al., Chemical Communications, 2006; COD 7100873). The relaxed volume is 1.6% smaller. In the measured cell, the relaxed fractional coordinates put every atom within 0.04 Å of its measured place.", "Measured: volume 32.86 Å³/atom (293 K, diffraction)."], "structure": {"cell": {"a": 22.584, "b": 4.148, "c": 12.421}, "sites": [["Cs", "4c", 0.2124, 0.25, 0.0108], ["Bi", "4c", 0.0252, 0.25, 0.1369], ["Bi", "4c", 0.1237, 0.25, 0.6968], ["Bi", "4c", 0.4254, 0.25, 0.9078], ["Se", "4c", 0.0623, 0.25, 0.9151], ["Se", "4c", 0.1558, 0.25, 0.4733], ["Se", "4c", 0.3004, 0.25, 0.2541], ["Se", "4c", 0.387, 0.25, 0.695], ["Se", "4c", 0.4805, 0.25, 0.1392]], "relaxed_in": "r²SCAN+rVV10", "before_relaxation": {"source": "a measured one from the Crystallography Open Database", "space_group": "Pnma", "cell": {"a": 22.74, "b": 4.171, "c": 12.472}, "sites": [["Cs", "4c", 0.212, 0.25, 0.0115], ["Bi", "4c", 0.0238, 0.25, 0.1366], ["Bi", "4c", 0.1237, 0.25, 0.6937], ["Bi", "4c", 0.4255, 0.25, 0.9062], ["Se", "4c", 0.0633, 0.25, 0.9154], ["Se", "4c", 0.1561, 0.25, 0.4714], ["Se", "4c", 0.3011, 0.25, 0.2526], ["Se", "4c", 0.388, 0.25, 0.6942], ["Se", "4c", 0.4808, 0.25, 0.139]]}}, "notes_on_the_results": {"notes": ["Through its 6 Se, Bi1 shares edges with 8 Bi, and corners with 2 Bi (Bi–Se–Bi 170 to 177°). Through its 6 Se, Bi2 shares edges with 7 Bi, and corners with 3 Bi (Bi–Se–Bi 170 to 177°). Through its 6 Se, Bi3 shares edges with 9 Bi, and corners with 3 Bi (Bi–Se–Bi 177°). That count leaves out Cs.", "The relaxed crystal is itself among the listed phases, one from the Materials Project, and the Materials Project or the COD lists a sample in its space group.", "No moments survive from a start with parallel spins.", "The band gap is indirect, from a point near k = (0, 0.17, 0.24) to the zone-boundary point k = (0, 0, 0.5). At their nearest, the two edges' k-points lie 0.30 Å⁻¹ apart. The least direct gap lies at a point near k = (0.24, 0.01, 0.48). Here k is in the reciprocal axes of the conventional cell.", "Its band edges weren't searched for again with spin–orbit coupling, so its gap with that may be too wide."]}, "run_times": {"relaxation_and_ground_state": ["The learned potential PET-MAD, first guess at the structure, which DFT may not use (36 atoms): 13 s on 4 vCPUs (AMD EPYC).", "r²SCAN+rVV10 single point, 2 runs (36 atoms): 97 s (10 k-points, spin-polarised) and 2.2 min (42 k-points) on 4 vCPUs (Intel Xeon).", "r²SCAN+rVV10 single point (36 atoms, 8 k-points): 11 s on 16 vCPUs (AMD EPYC).", "r²SCAN+rVV10 relaxation (36 atoms, 10 k-points, 6 steps): 37 s on 16 vCPUs (Intel Xeon).", "r²SCAN+rVV10 single point with band energies, 2 runs (36 atoms, 10 k-points): 42 s (bands at 50 k-points) and 43 s (bands at 37 k-points) on 16 vCPUs (Intel Xeon).", "r²SCAN+rVV10 single point with band energies (36 atoms, 10 k-points, bands at 25 k-points): 4 s on one H100 GPU.", "r²SCAN+rVV10 single point with band energies, 3 runs (36 atoms, 10 k-points): from 32 s to 81 s (both of those: bands at 6 k-points) on 4 vCPUs, summing to 2.5 min.", "r²SCAN+rVV10+SOC single point with band energies (36 atoms, 8 k-points, bands at 16 k-points): 5 s on one H100 GPU.", "Together these used 62 vCPU-minutes and 9 s of an H100."]}}